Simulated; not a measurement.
{"formula": "HgGa2Se4", "space_group": "I-4", "property": "the band gap in the modified Becke–Johnson potential, a semilocal stand-in for a hybrid", "method": {"name": "the mBJ potential, starting from the crystal as relaxed in r²SCAN+rVV10", "program": "VASP 6.6.1", "run_in": "mBJ", "in_general": "Tran and Blaha's potential (2009) is made for gaps. It is self-consistent on the ground state's structure and magnetic order, without spin–orbit coupling. In our tests against measured gaps, it erred by 0.2 eV without bias for 29 common s–p semiconductors, where r²SCAN was 0.55 too low. mBJ averaged 0.7 too low for wide-gap insulators, 0.4 for empty d shells and 1.3 for copper(I). Open d shells can be far off. VASP gives the potential and its levels, and our own scripts find the band edges.", "caveats": ["The authors of mBJ fitted its two parameters to the measured band gaps of 23 solids, and this crystal may have been among them."]}, "values": {"band_gap_in_mBJ_in_eV": 1.93, "excess_of_the_least_direct_gap_over_the_band_gap_in_mBJ_in_eV": 0}, "structure": {"cell": {"a": 5.756, "c": 10.782}, "sites": [["Hg", "2a", 0, 0, 0], ["Ga", "2b", 0, 0, 0.5], ["Ga", "2c", 0, 0.5, 0.25], ["Se", "8g", 0.2227, 0.24, 0.64]], "relaxed_in": "r²SCAN+rVV10", "starting_structure": "a calculated one from the Materials Project"}, "notes_on_the_results": {"notes": ["Band gap in mBJ, by VASP, on the structure that r²SCAN+rVV10 gave: 1.93 eV, direct, at Γ.", "The potential's strength c, which follows from the cell's mean of |∇ρ|/ρ, is 1.27. Becke and Johnson's own potential has c = 1.", "Band gap in r²SCAN+rVV10 itself, by our DFT code in the ground state: 1.41 eV, direct, at Γ."]}, "run_times": {"this_calculation": ["VASP, mBJ ground state and band-edge search (7 atoms, 4×4×4 k-mesh): 66 s on 16 vCPUs (AMD EPYC)."]}}